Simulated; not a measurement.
{"formula": "SnGe2Te3", "space_group": "P-3m1", "property": "relaxed structure and formation energy", "method": {"name": "r²SCAN+rVV10", "program": "dft"}, "notes": ["A learned potential took the relaxation's first steps, and DFT finished it. No distortion of lower symmetry was looked for, except any that an order of spins or orbitals brings, so the crystal may be unstable against one.", "The hull is built from a list of measured and predicted phases of these elements, in the same method. Most of those were relaxed by a learned potential and then loosely by DFT, which in a few left the potential's cell as it was.", "A label such as Te1 counts that element's sites, in the structure's order.", "The formation energy is relative to grey Sn, diamond Ge and trigonal Te.", "Our list of phases has no other structure of this formula, so none was compared."], "caution": "Some of these results are doubtful; see the notes after them.", "values": {"formation_energy_eV_per_atom": -0.104, "energy_above_hull_meV_per_atom": 36, "cohesive_energy_eV_per_atom": 3.29, "band_gap_eV": 0.05, "gap_is_direct": false, "least_direct_gap_eV": 0.07, "density_g_per_cm3": 6.43, "volume_Å3_per_atom": 27.85, "magnetic_order": "none", "formation_energy_with_spin_orbit_eV_per_atom": -0.095, "band_gap_with_spin_orbit_eV": 0.0, "states_at_fermi_level_with_spin_orbit_per_eV_per_atom": 0.002, "dimensions_of_bonding": 3, "is_polar": false, "nearest_neighbours_Å": {"Ge–Te": 2.99, "Sn–Te": 3.12}, "neighbours": {"Sn": "6 Te at 3.12 Å [SnTe₆ octahedron, angles 87 to 93°]", "Ge": "6 Te at 2.99 Å [GeTe₆ octahedron]", "Te1": "6 Ge at 2.99 Å", "Te2": "3 Ge at 2.99 Å and 3 Sn at 3.12 Å"}, "lowest_mixture_of_other_formulas": [{"formula": "GeTe", "space_group": "R-3m", "share_of_atoms": 0.667, "formation_energy_eV_per_atom": -0.069, "structure_is_from": "Alexandria"}, {"formula": "SnTe", "space_group": "Fm-3m", "share_of_atoms": 0.333, "formation_energy_eV_per_atom": -0.283, "structure_is_from": "the Materials Project"}], "energy_above_that_mixture_meV_per_atom": 36}, "structure": {"cell": {"a": 4.282, "c": 10.522}, "sites": [["Sn", "1a", 0, 0, 0], ["Ge", "2d", "1/3", "2/3", 0.3409], ["Te", "1b", 0, 0, 0.5], ["Te", "2d", "1/3", "2/3", 0.8185]], "relaxed_in": "r²SCAN+rVV10", "before_relaxation": {"source": "a calculated one from the Open Quantum Materials Database", "space_group": "P-3m1", "cell": {"a": 4.335, "c": 10.683}, "sites": [["Sn", "1a", 0, 0, 0], ["Ge", "2d", "1/3", "2/3", 0.3403], ["Te", "1b", 0, 0, 0.5], ["Te", "2d", "1/3", "2/3", 0.818]]}}, "notes_on_the_results": {"notes": ["The values with spin–orbit coupling rest on a further run, with no atom moved. All the others leave it out. The states at the Fermi level that it has with the coupling are averaged over about 0.1 eV, and the mesh of k-points doesn't resolve so few.", "With a gap as narrow as this crystal's, r²SCAN+rVV10 can put the wrong valley lowest, as it does in Ge.", "Through its 6 Te, Sn shares edges with 6 Sn and 6 Ge, and corners with 6 Ge. Through its 6 Te, Ge shares edges with 3 Sn and 9 Ge, and corners with 3 Sn and 3 Ge (Ge–Te–Ge 180°).", "The relaxed crystal is itself among the listed phases, one from OQMD.", "No moments survive from a start with parallel spins.", "The band gap is indirect, from A to L. The least direct gap lies at A.", "With spin–orbit coupling it has no gap, as the valence and conduction bands touch.", "In r²SCAN+rVV10, a gap as narrow as this crystal's is often half the real one, or less."], "on_the_method": {"known_error": "On compounds with a large volume per atom in our tests, it missed measured formation enthalpies by 0.06 eV per atom and volumes by 1.7% on average. Its competing phases and elements may have used any of our builds. Put on one zero, their energies agreed within 0.13 meV per atom in nine of ten, but about one magnetic run in fifty ended in another state."}}, "run_times": {"relaxation_and_ground_state": ["The learned potential PET-MAD, first guess at the structure, which DFT may not use (6 atoms): 10 s on 4 vCPUs (AMD EPYC).", "r²SCAN+rVV10 single point, 3 runs (6 atoms): from 7 s (72 k-points) to 9 s (81 k-points, spin-polarised) on 4 vCPUs (AMD EPYC), summing to 24 s.", "r²SCAN+rVV10 relaxation (6 atoms, 144 k-points, 4 steps): 12 s on 4 vCPUs (AMD EPYC).", "r²SCAN+rVV10 single point with band energies, 4 runs (6 atoms, 144 k-points): from 7 s (bands at 11 k-points) to 18 s (bands at 124 k-points) on 4 vCPUs (AMD EPYC), summing to 49 s.", "r²SCAN+rVV10+SOC single point with band energies (6 atoms, 72 k-points, bands at 8 k-points): 12 s on 4 vCPUs (AMD EPYC).", "r²SCAN+rVV10+SOC single point with density of states (6 atoms, 144 k-points, 1,152-point k-mesh for the density of states): 18 s on 16 vCPUs (AMD EPYC).", "Together these used 12 vCPU-minutes."]}}